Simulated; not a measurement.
{"formula": "K5ThF9", "space_group": "Cmc2_1", "property": "lattice thermal conductivity", "of": {"temperature_K": 300}, "method": {"name": "the phonons' Boltzmann equation with three-phonon, four-phonon and isotope scattering, and wave-like tunnelling between branches, on forces from r²SCAN", "program": "The DFT code, phono3py 4.13 and FourPhonon 1.3, with our own scripts for the force constants", "known_error": "In our tests near 300 K, some in PBEsol, crystals that were too anharmonic for this method or had imaginary modes came out at 0.3 to 4 times the measured value."}, "notes": ["An element's sites are numbered in the order in which the structure lists them.", "Wavevectors q are in the reciprocal axes of the conventional cell.", "The vibrations are calculated without spin–orbit coupling, which can shift them with such heavy atoms.", "The remaining notes are on the crystal's structure and ground state.", "The gap of a halide in r²SCAN is typically 25 to 35% too narrow, by our tests."], "caution": "Some of these results are doubtful; see the notes after them.", "structure": {"cell": {"a": 7.865, "b": 12.745, "c": 10.553}, "sites": [["K", "4a", 0, 0.0779, 0], ["K", "8b", 0.2406, 0.1398, 0.3432], ["K", "8b", 0.2487, 0.3979, 0.1895], ["Th", "4a", 0, 0.338, 0.5421], ["F", "4a", 0, 0.0204, 0.2503], ["F", "4a", 0, 0.1495, 0.5143], ["F", "4a", 0, 0.2503, 0.7439], ["F", "4a", 0, 0.3021, 0.3279], ["F", "4a", 0, 0.4576, 0.7064], ["F", "8b", 0.1833, 0.4713, 0.4739], ["F", "8b", 0.2246, 0.2222, 0.0609]], "relaxed_in": "r²SCAN", "starting_structure": "a measured one from the Crystallography Open Database"}, "values": {"conductivity_W_per_m_K": null}, "ground_state": {"method": "r²SCAN", "program": "dft", "energy_above_hull_meV_per_atom": 3, "magnetic_order": "none"}, "notes_on_the_results": {"notes": ["The conductivity isn't settled, since at 300 K the calculated widths of its phonons are on average 27.3% of their frequencies, counting none as over 100%, and we trust this perturbation theory only up to 8%. Without four-phonon scattering, whose calculated rates are unsure once they are so high, the mean width would be 14.7%. The fitted force constants give no imaginary phonon.", "The solution itself came to 0.49 W/(m K), as a mean over directions. That and the figures below may be far off, and count as no values. In our tests, crystals that were too anharmonic mostly came out at 0.4 to 0.9 times their measured conductivities, but CuI at 4 times. The force constants were fitted to the forces in 70 randomly displaced supercells, with Born charges found by perturbation theory with r²SCAN.", "By direction, the solution came to 0.53 W/(m K) along a, 0.49 along b and 0.44 along c.", "The heat capacity is 2.16 MJ/(m³ K). In displacements as large as classical thermal motion's, the cubic forces are 25% of the harmonic ones. The strongest bonds set that figure, which says little of a loosely held atom. Over all the modes, most of which carry little heat, the phonons' widths are on average 27.3% of their frequencies, and would be 14.7% without four-phonon scattering. Four-phonon collisions make 40% of the scattering of those that carry the heat.", "Half of the heat is carried by phonons below 29 cm⁻¹, and nine tenths below 328, in a spectrum that reaches 467 and whose widest gap runs from 422 to 462. Half is carried by free paths of over 2.5 nm, in modes that hold 0.39% of the heat capacity. Half is carried by phonons that are faster than 1.8 km/s, and half by those that live longer than 0.98 ps. These medians follow whichever modes still carry the heat, so more scattering can raise them.", "By frequency, in steps of 50 cm⁻¹ from zero, the shares of the heat are 65, 6, 6, 6, 3, 3, 3 and 6%, with 2% above 400. By branch, counted from the lowest at each wavevector, the first 6 carry 21, 24, 15, 4, 1 and 0%, and the other 84 together 35%.", "These are the 8 modes with the largest shares of the heat on this mesh of 210 wavevectors, each with its number of equivalent wavevectors, its frequency, speed and lifetime, and their joint share: branch 2 at q = (1/7, 0, 0), ×2, 14 cm⁻¹, 2.3 km/s, 10 ps, 6.1%; branch 2 at q = (1/7, 1/3, 0), ×4, 24 cm⁻¹, 2.2 km/s, 4.4 ps, 6.0%; branch 3 at q = (1/7, 0, 0), ×2, 25 cm⁻¹, 4.0 km/s, 3.0 ps, 5.4%; branch 2 at q = (0, 1/3, 0), ×2, 20 cm⁻¹, 2.2 km/s, 5.3 ps, 4.5%; branch 1 at q = (0, 1/3, 1/5), ×4, 20 cm⁻¹, 1.9 km/s, 3.9 ps, 3.6%; branch 3 at q = (1/7, 0, 1/5), ×4, 32 cm⁻¹, 3.5 km/s, 1.1 ps, 3.0%; branch 1 at q = (1/7, 0, 1/5), ×4, 15 cm⁻¹, 1.6 km/s, 4.8 ps, 2.6%; branch 3 at q = (0, 0, 1/5), ×2, 19 cm⁻¹, 2.9 km/s, 2.5 ps, 2.5%. The modes nearest Γ also stand for the longer waves that the mesh misses, so their shares, and those of the lowest frequencies, depend on the mesh. The four-phonon rates are sampled at random, so the lifetime and share of a mode that is scattered mostly that way can be far off.", "It would be 19% higher without four-phonon scattering, the same with one isotope of each element, and the same by relaxation times, which treat every collision as resisting the flow. Tunnelling between modes gives 80% of it, or 0.39 W/(m K), which is left out of the shares of the heat above. Our own correction for the longest sound waves, which phono3py's mesh samples poorly, gives 4% of the conductivity. In grains of 100 nm, whose walls scatter every phonon, it is 0.48 W/(m K), or 98% as much. That includes 0.39 W/(m K) of tunnelling, which was calculated again with the walls' scattering added to the modes' widths. Of the heat in those grains, tunnelling aside, half is carried below 32 cm⁻¹ and nine tenths below 335, and the lowest three branches carry 57%. With tunnelling, the conductivity within such a grain is 0.52 W/(m K) along a, 0.49 along b and 0.44 along c. Tunnelling isn't calculated again for the mean values without four-phonon scattering and with one isotope of each element, but is held at 0.39 W/(m K).", "By the fitted force constants, the lowest optical mode at Γ is 43 cm⁻¹, moving the atoms mostly along b, with 48% of its kinetic energy on Th, 33% on F (13% on F6 and 10% on F7) and 18% on K; and the lowest mode of the waves that double the cell, at q = (0, 0, 1/2), is 29 cm⁻¹, moving the atoms mostly along b, with 42% of its kinetic energy on Th, 30% on K (12% on K3 and 10% on K2) and 28% on F. Under 40 cm⁻¹ the fit can be off by tens of cm⁻¹, and can hide a weak instability. A mode can be low because its atoms are heavy, so these shares needn't show which atom is held most loosely.", "At 300 K its phonons are strongly damped. Heat then also shifts their frequencies, which is left out, and can change the value by a third or more.", "A separate calculation of its harmonic spectrum, by frozen waves, found no imaginary mode at its own wavevectors."]}, "run_times": {"this_property": ["Drawing of randomly displaced supercells: 2 s on 4 vCPUs (AMD EPYC).", "r²SCAN single point, 72 runs: from 8 s (90 atoms, 2 k-points) to 44 s (150 atoms, 4 k-points) on 16 vCPUs (AMD EPYC), summing to 21 min.", "r²SCAN single point, 2 runs (90 atoms, 1 k-point): 18 s each on 4 vCPUs (AMD EPYC).", "r²SCAN DFPT permittivity and Born charges with their ground state (30 atoms, 3×3×3 k-mesh, further k-points of its own for the field's response): 24 s on 16 vCPUs (AMD EPYC).", "phono3py and FourPhonon, phonon Boltzmann transport with three-phonon scattering and randomly sampled four-phonon processes, after a fit of force constants to given forces (30 atoms, 210 three-phonon q-points): 10 min on 16 vCPUs (AMD EPYC).", "Together these used 8.5 vCPU-hours."]}}